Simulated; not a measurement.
{"material": "amorphous SiO₂/largely crystalline HfO₂ with an oxide layer of 50% Ce and 50% Yb, at 3.6×10¹⁴ cations/cm²", "family": "thinner and thicker dipole layers between amorphous silica and largely crystalline hafnia", "design": {"dopant": "Ce", "codopant": "Yb", "share": 50, "cations": 4}, "added_cations_1e14_per_cm2": {"Ce": 1.81, "Yb": 1.81}, "method": "Learned potentials made this structure. NEP89 quenched the two films, and PET-MAD relaxed them, and then, with every mass set to 25 u, melted the middle of the stack at 5000 K, held it at 3200 K for 4.5 ps, cooled it to 1400 K in 9 ps and then to 100 K, and relaxed it. r²SCAN in VASP at 420 eV (PAW, Γ point, dipole correction) then relaxed it for up to 12 steps, towards 0.12 eV/Å. Atoms tagged 0 stayed where the potentials put them, and those tagged 2 moved as one body. A threshold shift is the vacuum step of a blank, which is the same stack with a layer of HfO₂, less this stack's. The learned potential is poor for open 4f shells, so it melted Lu in place of Yb, and only the DFT relaxation tells the two apart. There Yb is trivalent, with its 4f electrons held in the core, so their levels are left out of the gap. Our DFT code has no PAW file of Eu, Gd or Yb with 4f in the core, so VASP calculated these cells. The undoped ones are our DFT code's. The blank's layer has as many cations as this one. What HSE06 adds to the blank is taken from a blank with eight. No cell was tested for whether bonds still join the silica to the hafnia.", "check_against_measurements": "At this dose the method failed its check. With La, Al and Y, mean shifts from the blank were 0.165 V off, where predicting no shift gives 0.166, though the three came out in the measured order. From the stack with no layer, which wasn't the check's zero, they were 0.05 V off. The measured values were interpolated or scaled from other doses, and the other elements and quantities are unchecked at this one. No measured shift was compared for Ce. No measured shift was compared for Yb.", "limits": "There is no silicon channel, gate metal or fixed charge, and the layer was put at the interface by hand. The potentials have no explicit long-range electrostatics. PET-MAD's energies favour large dipoles more than r²SCAN's do, so it probably exaggerates differences between layers. The slab's free faces can set its gap. The melt's height is fixed by an assumed volume for each oxide, which the added thickness mostly repeats.", "note": "This is one small glass. Its step scatters from glass to glass by 0.6 to 1.2 V, depending on the layer, so only the mean of many is a prediction. A state's shares are of its weight inside VASP's PAW spheres, and another division would give other shares.", "zero_of_the_shifts": "The blank only adds HfO₂ to HfO₂, which should shift nothing, yet its vacuum step lies 0.21 ± 0.05 V from that of the stack with no layer, for an unknown cause. So the zero of these shifts is unsure by about that much, and those from the blank were mostly more negative than the measured ones.", "threshold_shift_of_all_cells_V": {"mean": -0.228, "standard_error": 0.074, "cells": 122, "mean_from_the_stack_with_no_layer": -0.015}, "r2SCAN": {"vacuum_step_hafnia_less_silica_eV": -2.027, "slab_gap_eV": 0.699, "highest_filled_state_shares": {"O": 0.98, "Si": 0.02, "Hf": 0.0, "Ce": 0.0, "Yb": 0.0}, "lowest_empty_state_shares": {"O": 0.01, "Si": 0.0, "Hf": 0.0, "Ce": 0.99, "Yb": 0.0}, "threshold_shift_V": 0.63, "largest_force_left_eV_per_angstrom": 0.222, "dopants": {"Ce": {"effective_coordination_number": 5.03, "oxygen_bond_angstrom": 2.241, "share_of_its_oxygens_on_Si": 0.55, "share_of_its_oxygens_on_Hf": 0.55}, "Yb": {"effective_coordination_number": 5.67, "oxygen_bond_angstrom": 2.205, "share_of_its_oxygens_on_Si": 0.33, "share_of_its_oxygens_on_Hf": 0.75}}, "Si_O_Si_bridges": 42, "oxygens_on_one_Si": 12, "O_O_bonds": 0}, "structure_from_the_learned_potentials": {"cell_angstrom": [10.5, 10.5, 28.0], "elements": "O Si Si Si O O O Si O O O Si Si O Si O Si Si Si O Si O O Si O O O Si Si O O O O O Si O O Si O O Si O O O O Si O O Si O O O O Si O Si O O O Si Si O O Si O O O O O O O O O O O O O O O Hf O O O Hf O O O Hf O O Hf O Hf O O O O Hf O O O Hf O O Hf O O Hf Hf Hf O O O Hf O Hf O O O O O Hf Hf Hf Hf O O O Hf Hf O O Hf O O O Hf Hf Hf O Hf O O O O Ce O O Yb Ce Yb O O O O", "tags": "00111100000110111001000110100110001110100111110011010100111110001101111012212111111212121221211121122221122121122121221212122111122212221121222111111111111", "positions_angstrom": [[3.377, 3.662, 6.067], [4.443, 4.417, 7.05], [7.208, 6.674, 9.204], [9.486, 9.839, 12.942], [5.316, 7.514, 12.219], [0.547, 6.544, 12.285], [4.053, 10.207, 8.515], [3.452, 9.07, 7.512], [10.32, 10.194, 5.88], [0.429, 7.787, 7.163], [9.6, 4.135, 7.378], [4.059, 8.555, 12.191], [4.925, 0.005, 9.858], [0.727, 4.237, 5.423], [7.322, 2.376, 9.217], [4.682, 1.6, 9.977], [1.056, 7.869, 11.532], [1.226, 7.245, 8.512], [0.24, 4.218, 8.497], [5.816, 4.938, 12.776], [5.361, 7.169, 6.995], [0.87, 9.965, 8.335], [9.397, 2.346, 5.389], [6.427, 6.286, 12.114], [0.409, 1.455, 10.296], [4.699, 8.564, 6.608], [8.424, 2.164, 10.345], [9.644, 3.925, 5.791], [10.428, 0.563, 9.01], [9.7, 0.952, 12.96], [9.123, 10.242, 9.482], [4.219, 6.012, 6.928], [7.773, 5.666, 8.022], [6.551, 6.678, 6.003], [2.49, 4.043, 14.749], [7.143, 1.693, 7.88], [10.264, 3.93, 9.984], [0.819, 9.331, 6.835], [4.701, 2.55, 13.567], [2.749, 7.837, 8.35], [1.814, 3.294, 6.269], [8.138, 7.908, 9.684], [2.673, 7.828, 11.745], [3.688, 9.157, 13.667], [6.34, 3.489, 9.812], [4.533, 3.967, 12.767], [6.019, 4.172, 6.658], [0.948, 5.666, 8.608], [7.987, 9.431, 10.256], [6.51, 10.079, 9.909], [9.992, 1.498, 7.757], [7.318, 2.348, 13.076], [1.41, 1.772, 5.859], [4.738, 3.218, 9.865], [2.364, 9.515, 6.384], [7.235, 5.285, 6.513], [0.371, 9.129, 12.354], [3.424, 4.783, 13.63], [0.716, 7.838, 9.955], [9.888, 2.626, 10.866], [8.867, 2.289, 13.59], [4.112, 3.984, 8.575], [5.928, 7.349, 8.523], [10.37, 1.303, 6.175], [6.697, 5.952, 10.541], [2.048, 2.561, 14.393], [1.483, 3.366, 7.867], [8.294, 9.477, 11.86], [4.294, 9.794, 11.172], [8.348, 1.438, 15.026], [4.066, 3.78, 11.218], [8.346, 4.826, 5.396], [3.521, 6.557, 16.789], [3.391, 5.233, 20.793], [10.39, 10.482, 20.79], [7.588, 4.271, 18.144], [6.89, 7.76, 20.603], [4.942, 3.743, 18.391], [6.27, 4.005, 15.752], [3.437, 7.865, 18.437], [5.135, 6.456, 18.869], [1.612, 9.984, 15.253], [9.768, 3.235, 12.373], [10.391, 3.759, 22.179], [1.596, 1.269, 18.932], [8.639, 2.465, 22.55], [10.006, 4.224, 17.268], [1.64, 1.096, 21.073], [6.699, 1.464, 16.904], [5.14, 7.718, 22.558], [3.391, 3.758, 22.176], [1.764, 9.09, 18.768], [5.142, 1.095, 21.073], [10.045, 9.483, 17.491], [1.657, 6.525, 18.956], [3.262, 1.204, 16.875], [3.389, 2.507, 20.589], [8.76, 10.374, 16.2], [5.051, 1.218, 18.909], [1.644, 4.906, 22.61], [3.39, 10.48, 20.787], [8.641, 6.351, 21.09], [1.64, 2.465, 22.543], [6.703, 6.406, 16.778], [0.086, 7.865, 18.494], [8.641, 10.162, 22.607], [10.391, 5.235, 20.797], [6.831, 7.7, 18.317], [10.39, 9.015, 22.185], [5.216, 10.481, 17.196], [1.699, 3.718, 18.533], [5.141, 2.464, 22.545], [10.383, 2.51, 20.592], [8.242, 4.804, 16.306], [5.141, 4.904, 22.608], [1.524, 10.461, 17.272], [10.382, 7.762, 20.604], [8.638, 7.719, 22.565], [8.937, 3.717, 14.619], [6.889, 2.508, 20.59], [7.16, 9.365, 17.059], [8.64, 1.098, 21.075], [6.8, 2.586, 18.547], [5.143, 6.347, 21.086], [6.892, 3.757, 22.178], [5.182, 8.967, 18.606], [3.451, 9.168, 16.802], [1.315, 5.169, 14.936], [6.344, 2.158, 14.816], [3.391, 9.014, 22.182], [6.893, 5.234, 20.795], [1.642, 10.16, 22.604], [10.396, 2.582, 18.387], [5.14, 10.16, 22.604], [1.638, 7.719, 22.557], [8.642, 4.906, 22.611], [5.066, 5.2, 17.032], [3.293, 2.571, 18.4], [6.891, 9.013, 22.184], [9.178, 6.253, 15.382], [1.641, 6.348, 21.087], [6.892, 10.48, 20.79], [3.388, 7.758, 20.601], [8.71, 7.05, 18.82], [8.624, 1.628, 18.943], [9.664, 5.553, 13.496], [7.846, 6.522, 12.813], [5.217, 0.49, 15.171], [1.441, 5.278, 17.1], [2.328, 7.964, 15.101], [3.217, 0.827, 14.478], [9.168, 9.413, 14.493], [3.274, 4.043, 16.268], [0.954, 7.421, 16.634], [10.471, 1.308, 16.846]]}, "structure_after_r2SCAN": {"cell_angstrom": [10.5, 10.5, 28.0], "elements": "O Si Si Si O O O Si O O O Si Si O Si O Si Si Si O Si O O Si O O O Si Si O O O O O Si O O Si O O Si O O O O Si O O Si O O O O Si O Si O O O Si Si O O Si O O O O O O O O O O O O O O O Hf O O O Hf O O O Hf O O Hf O Hf O O O O Hf O O O Hf O O Hf O O Hf Hf Hf O O O Hf O Hf O O O O O Hf Hf Hf Hf O O O Hf Hf O O Hf O O O Hf Hf Hf O Hf O O O O Ce O O Yb Ce Yb O O O O", "tags": "00111100000110111001000110100110001110100111110011010100111110001101111012212111111212121221211121122221122121122121221212122111122212221121222111111111111", "positions_angstrom": [[3.377, 3.662, 6.067], [4.443, 4.417, 7.05], [7.204, 6.652, 9.189], [9.439, 9.783, 12.838], [5.316, 7.392, 12.039], [0.752, 6.79, 12.676], [4.053, 10.207, 8.515], [3.452, 9.07, 7.512], [10.32, 10.194, 5.88], [0.429, 7.787, 7.163], [9.6, 4.135, 7.378], [4.066, 8.421, 12.003], [4.937, 0.011, 9.841], [0.727, 4.237, 5.423], [7.325, 2.308, 9.079], [4.649, 1.591, 9.998], [1.066, 7.89, 11.496], [1.226, 7.245, 8.512], [0.24, 4.218, 8.497], [5.839, 4.887, 12.798], [5.361, 7.169, 6.995], [0.87, 9.965, 8.335], [9.397, 2.346, 5.389], [6.45, 6.196, 12.046], [0.442, 1.448, 10.282], [4.699, 8.564, 6.608], [8.47, 2.135, 10.167], [9.644, 3.925, 5.791], [10.428, 0.563, 9.01], [9.689, 0.883, 12.87], [9.137, 10.216, 9.465], [4.219, 6.012, 6.928], [7.773, 5.666, 8.022], [6.551, 6.678, 6.003], [2.377, 3.662, 14.446], [7.092, 1.596, 7.765], [10.286, 3.942, 9.995], [0.819, 9.331, 6.835], [4.682, 2.425, 13.387], [2.749, 7.837, 8.35], [1.814, 3.294, 6.269], [8.127, 7.883, 9.665], [2.695, 7.82, 11.383], [3.59, 8.799, 13.517], [6.366, 3.415, 9.715], [4.57, 3.888, 12.697], [6.019, 4.172, 6.658], [0.948, 5.666, 8.608], [7.969, 9.415, 10.192], [6.514, 10.086, 9.83], [9.992, 1.498, 7.757], [7.231, 2.045, 12.848], [1.41, 1.772, 5.859], [4.761, 3.194, 9.822], [2.364, 9.515, 6.384], [7.235, 5.285, 6.513], [0.34, 9.202, 12.159], [3.399, 4.617, 13.578], [0.6, 7.724, 9.964], [9.883, 2.598, 10.794], [8.753, 2.147, 13.444], [4.112, 3.984, 8.575], [5.928, 7.349, 8.523], [10.37, 1.303, 6.175], [6.749, 5.837, 10.494], [1.989, 2.232, 13.895], [1.483, 3.366, 7.867], [8.221, 9.438, 11.798], [4.366, 9.788, 11.19], [8.258, 1.31, 14.895], [4.117, 3.84, 11.147], [8.346, 4.826, 5.396], [3.323, 6.084, 16.43], [3.166, 4.693, 20.379], [10.165, 9.942, 20.376], [7.541, 3.712, 17.931], [6.665, 7.22, 20.188], [4.754, 3.221, 18.052], [6.138, 3.482, 15.639], [3.196, 7.384, 18.059], [4.902, 5.937, 18.502], [1.433, 9.516, 14.913], [9.666, 3.164, 12.296], [10.166, 3.219, 21.764], [1.392, 0.767, 18.557], [8.414, 1.926, 22.136], [9.849, 3.774, 16.961], [1.416, 0.556, 20.658], [6.586, 0.875, 16.568], [4.915, 7.178, 22.144], [3.166, 3.218, 21.761], [1.536, 8.588, 18.405], [4.918, 0.555, 20.658], [9.815, 9.05, 17.182], [1.418, 6.04, 18.578], [2.972, 0.753, 16.472], [3.164, 1.967, 20.175], [8.528, 10.182, 16.069], [4.833, 0.691, 18.482], [1.42, 4.366, 22.195], [3.166, 9.94, 20.372], [8.416, 5.811, 20.676], [1.415, 1.925, 22.129], [6.476, 5.906, 16.477], [-0.156, 7.399, 18.096], [8.416, 9.622, 22.192], [10.167, 4.695, 20.383], [6.612, 7.234, 17.978], [10.165, 8.475, 21.771], [5.057, 9.93, 16.841], [1.495, 3.212, 18.2], [4.916, 1.924, 22.13], [10.158, 1.971, 20.177], [8.06, 4.464, 16.143], [4.916, 4.364, 22.194], [1.298, 9.958, 16.921], [10.157, 7.222, 20.189], [8.413, 7.179, 22.15], [8.697, 3.597, 14.403], [6.664, 1.968, 20.176], [6.939, 8.881, 16.789], [8.415, 0.558, 20.661], [6.586, 2.094, 18.157], [4.918, 5.807, 20.672], [6.667, 3.218, 21.764], [4.941, 8.443, 18.269], [3.26, 8.72, 16.474], [1.136, 4.713, 14.636], [6.211, 1.751, 14.545], [3.166, 8.474, 21.767], [6.668, 4.694, 20.38], [1.417, 9.621, 22.189], [10.192, 2.12, 18.045], [4.915, 9.62, 22.19], [1.413, 7.179, 22.142], [8.418, 4.366, 22.196], [4.831, 4.723, 16.739], [3.075, 2.068, 18.006], [6.666, 8.473, 21.77], [9.074, 5.96, 15.335], [1.416, 5.808, 20.672], [6.667, 9.94, 20.376], [3.164, 7.218, 20.187], [8.49, 6.525, 18.415], [8.42, 1.034, 18.505], [9.623, 5.422, 13.419], [7.87, 6.49, 12.736], [5.022, 0.12, 14.85], [1.24, 4.792, 16.796], [2.157, 7.48, 14.712], [2.998, 0.419, 14.216], [9.036, 9.305, 14.348], [3.055, 3.546, 16.005], [0.832, 7.002, 16.288], [10.314, 0.871, 16.503]]}, "run_times": ["melt and quench of 2 cells with the learned potential PET-MAD, 64 runs (155 atoms): 1,972 to 4,486 s each on 4 vCPUs (AMD EPYC, Intel Xeon).", "r²SCAN relaxation in VASP, 128 runs (155 atoms): 1,279 to 12,850 s each on 16 vCPUs (AMD EPYC, Intel Xeon).", "HSE06 single point in VASP, 4 runs (155 atoms): 1,274 to 2,523 s each on 16 vCPUs (AMD EPYC, Intel Xeon)."]}